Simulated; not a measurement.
{"formula": "Sr2AgIrO6", "space_group": "P-1", "property": "lattice thermal conductivity", "of": {"temperature_K": 300}, "method": {"name": "harmonic phonons by finite displacements in r²SCAN", "program": "Our DFT code for the forces and phonopy 4.13 for the interpolation, with our own scripts for the force constants and sums", "known_error": "In our tests of r²SCAN, 11 of 136 crystals with a measured structure had an imaginary mode, and in 7 crystals whose lowest mode was at 20i to 73i cm⁻¹, VASP's lay within 9 cm⁻¹ of it."}, "notes": ["Wavevectors q are in the reciprocal axes of the conventional cell.", "The values leave out spin–orbit coupling.", "The remaining notes are on the crystal's structure and ground state.", "The magnetic orders were compared without spin–orbit coupling, which is strong on Ir, and can change which is lowest.", "r²SCAN can choose the wrong magnetic order, or give one to a crystal that really has none."], "caution": "The crystal's structure or ground state is in some doubt; see the notes after the results.", "values": {"conductivity_W_per_m_K": null}, "structure": {"cell": {"a": 5.815, "b": 6.119, "c": 7.799, "alpha": 86.46, "beta": 87.59, "gamma": 82.81}, "sites": [["Ag", "2i", 0.2419, 0.2532, 0.2514], ["Sr", "2i", 0.2573, 0.7398, 0.4898], ["Sr", "2i", 0.2634, 0.7755, 0.0044], ["Ir", "2i", 0.2397, 0.2516, 0.7514], ["O", "2i", 0.0615, 0.5789, 0.2557], ["O", "2i", 0.0896, 0.0024, 0.6998], ["O", "2i", 0.1742, 0.187, 0.9926], ["O", "2i", 0.3077, 0.3206, 0.5107], ["O", "2i", 0.3982, 0.4931, 0.7992], ["O", "2i", 0.4655, 0.94, 0.2383]], "relaxed_in": "r²SCAN", "starting_structure": "a calculated one from the Alexandria database"}, "ground_state": {"method": "r²SCAN", "program": "our DFT code", "energy_above_hull_meV_per_atom": 28, "magnetic_order": "antiferromagnetic", "kind_of_order_is_decided_in_this_method": false}, "notes_on_the_results": {"notes": ["No conductivity was calculated, since the Boltzmann equation needs every phonon to be real.", "There are imaginary modes at 1 of the 8 wavevectors that were calculated. The lowest calculated mode is 42i cm⁻¹ at q = (1/2, 1/2, 0). It has 64% of its kinetic energy on Sr and 36% on O. O moves furthest. So the crystal would distort at 0 K, unless zero-point motion prevents it. Heat can make such a structure stable, which harmonic phonons can't show.", "The remaining notes are on the crystal's structure and ground state.", "The crystal's relaxation began in space group R3 with 10 atoms in the primitive cell, and didn't keep that symmetry.", "The magnetic order is undecided, since the states that were compared may fill their orbitals differently.", "Against the structure on which the magnetic orders were first compared, the lowest one's relaxation strains the crystal by up to 9.5% and shifts atoms by up to 0.47 Å.", "Without a U, the gap in r²SCAN of a compound with moments on an open d shell can be several times too narrow."]}, "run_times": {"this_property": ["Our DFT code, r²SCAN single point, 271 runs (spin-polarised): from 60 s (40 atoms, 96 k-points) to 3.5 min (80 atoms, 48 k-points) on 16 vCPUs (AMD EPYC), summing to 9.8 h.", "Our DFT code, PBEsol+U single point, 7 runs (40 atoms, spin-polarised): from 11 s (16 k-points) to 79 s (180 k-points) on 16 vCPUs (AMD EPYC), summing to 2.9 min.", "Our DFT code, PBEsol+U search for the lowest filling of the orbitals (40 atoms, 6 k-points, spin-polarised, light settings): 20 s on 4 vCPUs (AMD EPYC).", "Our DFT code, PBEsol+U relaxation, 2 runs (40 atoms, spin-polarised): 43 s (36 k-points, 9 steps) and 57 s (84 k-points, 2 steps) on 16 vCPUs (AMD EPYC).", "Our DFT code, PBEsol+U single point with band energies, 2 runs (40 atoms, 180 k-points, spin-polarised): 1.9 min (bands at 37 k-points) and 3.8 min (bands at 252 k-points) on 16 vCPUs (AMD EPYC).", "phonopy, phonon spectrum and thermal properties from given force constants (20 atoms): 2 s on 4 vCPUs (AMD EPYC).", "phonopy, phonon density of states from given force constants (20 atoms): 1 s on 4 vCPUs (AMD EPYC).", "Together these used 159 vCPU-hours."]}}